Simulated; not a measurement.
{"formula": "CsLu2CuS4", "space_group": "Cmcm", "property": "Bader charges", "method": {"name": "r²SCAN, with Bader's analysis of the density", "program": "our DFT code", "known_error": "In our tests on over 100 crystals, our DFT code's and VASP's mean charges of an element differed by 0.01 e in the median, and by about 0.3 e at most, in perchlorates, where our DFT code's match a calculation with all the electrons."}, "notes": ["Sites are numbered by element in the order of the structure's list, and are given only where an element's atoms differ by 0.05 e or more.", "A Bader charge is not an oxidation state: in a salt it's usually smaller, and in an alloy it also counts how the atoms share the space.", "Our own script averages the atoms' charges, and gives any maximum of the density on a bond between two like atoms of a non-metal or metalloid to those atoms.", "The remaining notes are on the crystal's structure and ground state.", "r²SCAN puts Cu's and Ag's filled d levels too high, so such a compound's gap is typically 0.6 to 1.1 eV too narrow, and can close."], "structure": {"cell": {"a": 3.935, "b": 13.833, "c": 13.676}, "sites": [["Cs", "4c", 0, 0.1063, 0.25], ["Lu", "8f", 0, 0.3661, 0.0616], ["Cu", "4c", 0, 0.8299, 0.25], ["S", "4a", 0, 0, 0], ["S", "4c", 0, 0.4164, 0.25], ["S", "8f", 0, 0.2553, 0.6033]], "relaxed_in": "r²SCAN", "starting_structure": "a calculated one from the Open Quantum Materials Database"}, "values": {"mean_charges_e": {"Cs": 0.78, "Lu": 2.0, "Cu": 0.46, "S": -1.31}, "charges_of_unlike_sites_e": {"S1": -1.42, "S2": -1.21, "S3": -1.3}, "mean_basin_volumes_Å3": {"Cs": 31.6, "Lu": 14.3, "Cu": 13.0, "S": 28.2}}, "ground_state": {"method": "r²SCAN", "program": "our DFT code", "energy_above_hull_meV_per_atom": 26, "magnetic_order": "none"}, "run_times": {"this_property": ["Our DFT code, r²SCAN single point with Bader charges (16 atoms, 96 k-points): 52 s on 4 vCPUs (Intel Xeon)."]}}